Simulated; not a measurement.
{"formula": "FeAl3", "space_group": "P4_2/mnm", "property": "relaxed structure and formation energy", "method": {"name": "r²SCAN", "program": "dft", "known_error": "On alloys and other crystals with few anions or none in our tests, it missed measured formation enthalpies by 0.05 eV per atom and volumes by 1.5% on average."}, "notes": ["A learned potential took the relaxation's first steps, and DFT finished it. No distortion of lower symmetry was looked for, except any that an order of spins or orbitals brings, so the crystal may be unstable against one.", "The hull is built from a list of measured and predicted phases of these elements, in the same method. Most of those were relaxed by a learned potential and then loosely by DFT, which in a few left the potential's cell as it was.", "In our tests the cohesive energies of 22 transition metals missed by 0.4 eV per atom on average, and a compound carries its elements' errors in proportion.", "A label such as Al1 counts that element's sites, in the structure's order.", "The formation energy is relative to ferromagnetic bcc Fe and fcc Al.", "r²SCAN puts the magnetic metals Cr, Fe and Co too low in energy beside many of their compounds, so one that has been made can seem unstable, most of all where that element is among its competing phases. In our tests, the formation energies of CoSb, Co₂P, Zr₂Co, HfCo₂, FeGe, FeSi and Cr₃Si lay about 0.1 to 0.2 eV per atom above measured ones, but those of Pt's alloys with Cr or Fe (CrPt₃, FePt, FePt₃ and Fe₃Pt) lay about as far below.", "In an intermetallic compound, boride, carbide or silicide of a transition metal, the gap in r²SCAN can be too wide as well as too narrow."], "caution": "Some of these results are doubtful; see the notes after them.", "values": {"formation_energy_eV_per_atom": -0.207, "energy_above_hull_meV_per_atom": 19, "cohesive_energy_eV_per_atom": 4.07, "band_gap_eV": 0.28, "gap_is_direct": false, "least_direct_gap_eV": 0.88, "density_g_per_cm3": 3.73, "volume_Å3_per_atom": 15.24, "magnetic_order": "none", "dimensions_of_bonding": 3, "is_polar": false, "nearest_neighbours_Å": {"Fe–Al": 2.35}, "neighbours": {"Fe": "8 Al (2 at 2.35, 2 at 2.36 and 4 at 2.44 Å) and 1 Fe at 2.73 Å", "Al1": "2 Fe at 2.36 Å (180° apart) and 8 Al (4 at 2.79 and 4 at 2.87 Å)", "Al2": "3 Fe (1 at 2.35 and 2 at 2.44 Å) and 6 Al at 2.75 to 2.97 Å"}, "lowest_mixture_of_other_formulas": [{"formula": "Fe4Al13", "space_group": "C2/m", "share_of_atoms": 0.85, "formation_energy_eV_per_atom": -0.221, "structure_is_from": "the Materials Project"}, {"formula": "FeAl2", "space_group": "I4/mmm", "share_of_atoms": 0.15, "formation_energy_eV_per_atom": -0.251, "structure_is_by_analogy": true}], "energy_above_that_mixture_meV_per_atom": 19}, "measured": ["Measured on Al3Fe (C2/m): density 3.896 g/cm³.", "Measured on FeAl3 (C2/m): formation enthalpy -112.1 kJ/mol (298 K).", "Measured on Al3Fe (C2/m): formation enthalpy -105 kJ/mol (298 K)."], "structure": {"cell": {"a": 6.239, "c": 6.266}, "sites": [["Fe", "4f", 0.1545, 0.1545, 0], ["Al", "4c", 0, 0.5, 0], ["Al", "8j", 0.344, 0.344, 0.2628]], "relaxed_in": "r²SCAN", "before_relaxation": {"source": "a calculated one from the Alexandria database", "space_group": "P4_2/mnm", "cell": {"a": 6.275, "c": 6.344}, "sites": [["Fe", "4f", 0.1546, 0.1546, 0], ["Al", "4c", 0, 0.5, 0], ["Al", "8j", 0.3441, 0.3441, 0.2625]]}}, "notes_on_the_results": {"notes": ["With a gap as narrow as this crystal's, r²SCAN can put the wrong valley lowest, as it does in Ge.", "Another structure of this formula, one built by analogy with a form of NiAl₃, in space group P6_3/mmc, lies 9 meV per atom above the crystal.", "The relaxed crystal is itself among the listed phases, one built by analogy with a form of FeGa₃.", "No lower state came from starting with parallel or opposed spins.", "The band gap is indirect, from A to a point near k = (0, 0, 0.39). The least direct gap lies at a point near k = (0.29, 0.29, 0.41). Here k is in the reciprocal axes of the conventional cell."]}, "run_times": {"relaxation_and_ground_state": ["The learned potential PET-OMat, first guess at the structure, which DFT may not use (16 atoms): 10 s on 4 vCPUs (AMD EPYC).", "r²SCAN single point, 5 runs (16 atoms): from 3 s (48 k-points, light settings) to 2.2 min (128 k-points, spin-polarised, light settings) on 4 vCPUs (AMD EPYC), summing to 2.8 min.", "r²SCAN single point, 4 runs (spin-polarised, light settings): from 9 s (16 atoms, 128 k-points) to 25 s (32 atoms, 4×4×4 k-mesh) on 16 vCPUs, summing to 65 s.", "r²SCAN relaxation, 4 runs (16 atoms): from 11 s (96 k-points, 4 steps) to 3.4 min (5×5×5 k-mesh, spin-polarised, 6 steps) on 16 vCPUs, summing to 5.1 min.", "r²SCAN single point with band energies (16 atoms, 5×5×5 k-mesh, bands at 59 k-points): 4 s on 16 vCPUs (AMD EPYC).", "r²SCAN single point with band energies, 2 runs (16 atoms, 5×5×5 k-mesh): 6 s (bands at 17 k-points) and 10 s (bands at 20 k-points) on 4 vCPUs (AMD EPYC).", "Together these used 1.9 vCPU-hours."]}}